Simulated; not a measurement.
{"formula": "Zr2Ru5AlSi2", "space_group": "P4/mbm", "property": "Bader charges", "method": {"name": "r²SCAN, with Bader's analysis of the density", "program": "our DFT code", "known_error": "In our tests on over 100 crystals, our DFT code's and VASP's mean charges of an element differed by 0.01 e in the median, and by about 0.3 e at most, in perchlorates, where our DFT code's match a calculation with all the electrons."}, "notes": ["Sites are numbered by element in the order of the structure's list, and are given only where an element's atoms differ by 0.05 e or more.", "A Bader charge is not an oxidation state: in a salt it's usually smaller, and in an alloy it also counts how the atoms share the space.", "Our own script averages the atoms' charges, and gives any maximum of the density on a bond between two like atoms of a non-metal or metalloid to those atoms.", "Electrons between the atoms, as in an electride, count as an atom's unless the density has a maximum there."], "structure": {"cell": {"a": 9.699, "c": 3.183}, "sites": [["Zr", "4g", 0.1739, 0.6739, 0], ["Ru", "2c", 0, 0.5, 0.5], ["Ru", "8j", 0.0666, 0.2072, 0.5], ["Al", "2a", 0, 0, 0], ["Si", "4g", 0.3721, 0.8721, 0]], "relaxed_in": "r²SCAN", "starting_structure": "a calculated one from the Alexandria database"}, "values": {"mean_charges_e": {"Zr": 1.72, "Ru": -1.31, "Al": 1.73, "Si": 0.7}, "charges_of_unlike_sites_e": {"Ru1": -1.19, "Ru2": -1.34}, "mean_basin_volumes_Å3": {"Zr": 13.1, "Ru": 19.5, "Al": 6.9, "Si": 9.5}}, "ground_state": {"method": "r²SCAN", "program": "our DFT code", "energy_above_hull_meV_per_atom": 0, "magnetic_order": "none"}, "run_times": {"this_property": ["Our DFT code, r²SCAN single point with Bader charges (20 atoms, 288 k-points): 33 s on 16 vCPUs (AMD EPYC)."]}}